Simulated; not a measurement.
{"formula": "Ti2TaW", "space_group": "Imma", "property": "magnetic ground state among collinear orders", "method": {"name": "r²SCAN", "program": "dft", "known_error": "On metals with no moment on V to Ni or in an f shell in our tests, it told rightly whether a magnet has a net moment or is an antiferromagnet in 4 of 7, gave moments to 7 of 18 that have no magnetic order, and made weak magnets' moments several times too large. Its competing phases and elements may have used any of our builds. Put on one zero, their energies agreed within 0.13 meV per atom in nine of ten, but about one magnetic run in fifty ended in another state."}, "notes": ["The moments are spins alone, and a site's is that within a sphere whose radius is about 0.4 of its atom's shortest bond.", "A label such as Ti2 counts that element's sites, in the structure's order.", "The values with spin–orbit coupling rest on a further run, with no atom moved and the spins started along c. All the others leave it out.", "The polarisation is averaged over about 0.1 eV.", "r²SCAN can give a metal moments that are too large, or that the real one lacks, and can choose the wrong order."], "caution": "Some of these results are doubtful; see the notes after them.", "structure": {"cell": {"a": 4.541, "b": 4.594, "c": 13.061}, "sites": [["Ti", "4e", 0, 0.25, 0.1799], ["Ti", "4e", 0, 0.25, 0.6825], ["Ta", "4e", 0, 0.25, 0.9412], ["W", "4e", 0, 0.25, 0.4412]], "relaxed_in": "r²SCAN", "starting_structure": "a calculated one from the Alexandria database"}, "values": {"magnetic_order": "ferromagnetic", "kind_of_order_is_decided_in_this_method": false, "net_moment_μB_per_formula_unit": 1.4, "magnetisation_T": 0.24, "site_moments_μB": {"Ti2": 0.59, "Ti1": 0.43, "W": -0.03}, "spin_polarisation_at_fermi_level_percent": 8, "with_spin_orbit": {"sizes_of_spin_moments_μB": {"Ti": {"from": 0.41, "to": 0.58}}, "net_spin_moment_μB_per_formula_unit": 1.33}, "without_it_on_the_same_k_points": {"sizes_of_spin_moments_μB": {"Ti": {"from": 0.42, "to": 0.58}}, "net_spin_moment_μB_per_formula_unit": 1.33}, "list_of_orders": [{"order": "parallel spins", "energy_meV_per_magnetic_atom": 0}, {"order": "spins opposed in none of the Ti2–Ti2 pairs at 2.87 Å, none of the Ti1–Ti2 pairs at 2.92 Å, none of the Ti2–Ti2 pairs at 4.59 Å and all of the Ti1–Ti1 pairs at 5.23 Å", "energy_meV_per_magnetic_atom": 0.3}, {"order": "spins opposed in none of the Ti2–Ti2 pairs at 2.87 Å, all of the Ti1–Ti2 pairs at 2.92 Å, none of the Ti2–Ti2 pairs at 4.59 Å and all of the Ti1–Ti1 pairs at 5.23 Å", "energy_meV_per_magnetic_atom": 3.1}, {"order": "spins opposed in all of the Ti2–Ti2 pairs at 2.87 Å, none of the Ti1–Ti2 pairs at 2.92 Å, none of the Ti2–Ti2 pairs at 4.59 Å and none of the Ti1–Ti1 pairs at 5.23 Å (0.4 μB on Ti)", "energy_meV_per_magnetic_atom": 10.5}]}, "ground_state": {"method": "r²SCAN", "program": "dft", "energy_above_hull_meV_per_atom": 106}, "notes_on_the_results": {"notes": ["By their coarse meshes of k-points, the list's energies can be several meV off.", "The crystal's relaxation began in space group C2/m with 8 atoms in the primitive cell, and ended within 0.03 Å of the higher symmetry of space group Imma.", "The magnetic order is undecided, since the lowest states are too close to rank with confidence. One of them has opposed spins and no net moment, and the values are for another.", "This is the lowest state found from 22 collinear starts. The list's distances and energies, per Ti, are from rougher runs with fewer k-points, on the structure relaxed from parallel spins. The list leaves out further states, from +4.7 up."]}}